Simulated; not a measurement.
{"formula": "HfGa2", "space_group": "I4_1/amd", "property": "Seebeck coefficient against doping and temperature", "of": {"carriers": "holes"}, "method": {"name": "Boltzmann equation at a constant relaxation time, on r²SCAN's bands with spin–orbit coupling", "program": "The DFT code and BoltzTraP2 26.3.1", "known_error": "In our tests on six undoped semimetals at 300 K, it had the wrong sign in four, and missed the measured coefficients by 9 to 177 μV/K. In later tests with the DFT code on ScAs and WSi₂, whose bands overlap by over 1 eV, it had the right signs, and missed their small coefficients by up to 7 μV/K. Our only test on a doped crystal whose bands overlap by over 0.1 eV in r²SCAN was Cu₃SbSe₄, which is really a semiconductor, and there it missed measured coefficients by up to 340 μV/K. Our checks add no k-points between the lines that a note describes, so a value can occasionally be off by several times what they show, above all where many bands cross near an edge, as in a supercell."}, "notes": ["Each mass is that of one parabolic band with as many holes and the same conductivity or Seebeck coefficient. Those are of the holes alone, and count the undoped crystal's own among them.", "The values without an axis are for grains of all orientations side by side.", "While one sign of carrier conducts, the coefficient depends on how the relaxation time changes with energy, and not on its length. The second set of values has scattering in proportion to the density of states, which in doped crystals missed measurements by more, nearly always falling short, and sometimes had the wrong sign. Among undoped semimetals it had the measured sign in CoSi, NbP, NbAs, TaAs and ScAs, but on r²SCAN's bands not in Fe₂VAl.", "Doping only moves the Fermi level in the static crystal's bands, which is crude at 10²¹ per cm³. Phonon drag and polarons are left out, and whether the crystal can be so doped or so heated isn't calculated."], "caution": "Some of these results are doubtful; see the notes after them.", "structure": {"origin_choice": 2, "cell": {"a": 4.032, "c": 25.369}, "sites": [["Hf", "8e", 0, 0.25, 0.2997], ["Ga", "8e", 0, 0.25, 0.1242], ["Ga", "8e", 0, 0.25, 0.7865]], "relaxed_in": "r²SCAN", "starting_structure": "a measured one from the Crystallography Open Database"}, "values": {"net_doping_per_cm3": [1e+18, 1e+19, 1e+20, 1e+21], "seebeck_coefficient_microvolt_per_K": {"300 K": [4, 4, 4, 6], "600 K": [8, 8, 8, 7], "900 K": [12, 12, 12, 10]}, "seebeck_coefficient_with_scattering_by_density_of_states_microvolt_per_K": {"300 K": [2, 2, 2, 4], "600 K": [7, 7, 7, 8], "900 K": [12, 12, 12, 11]}, "seebeck_coefficient_by_axis_microvolt_per_K": {"a": {"300 K": [5, 5, 5, 8], "600 K": [10, 10, 10, 10], "900 K": [15, 15, 15, 14]}, "c": {"300 K": [0, 0, 0, -2], "600 K": [0, 0, 0, -3], "900 K": [0, 0, 0, -4]}}, "conductivity_over_relaxation_time_1e18_per_ohm_m_s": {"300 K": [330, 330, 330, 350], "600 K": [340, 340, 340, 350], "900 K": [330, 330, 340, 340]}, "conductivity_over_relaxation_time_by_axis_1e18_per_ohm_m_s": {"a": {"300 K": [380, 380, 380, 400], "600 K": [380, 390, 390, 400], "900 K": [380, 380, 390, 400]}, "c": {"300 K": [240, 240, 240, 240], "600 K": [240, 240, 240, 240], "900 K": [230, 230, 230, 230]}}, "undoped_seebeck_coefficient_microvolt_per_K": {"300 K": 4, "600 K": 8, "900 K": 12}, "undoped_seebeck_coefficient_with_scattering_by_density_of_states_microvolt_per_K": {"300 K": 2, "600 K": 7, "900 K": 12}, "undoped_seebeck_coefficient_by_axis_microvolt_per_K": {"a": {"300 K": 5, "600 K": 10, "900 K": 15}, "c": {"300 K": 0, "600 K": 0, "900 K": 0}}, "undoped_conductivity_over_relaxation_time_1e18_per_ohm_m_s": {"300 K": 330, "600 K": 340, "900 K": 330}, "undoped_conductivity_over_relaxation_time_by_axis_1e18_per_ohm_m_s": {"a": {"300 K": 380, "600 K": 380, "900 K": 380}, "c": {"300 K": 240, "600 K": 240, "900 K": 230}}, "undoped_carriers_of_each_sign_per_cm3": {"300 K": 3.4e+21, "600 K": 3.4e+21, "900 K": 3.5e+21}, "fermi_level_below_the_valence_band_top_eV": {"300 K": [0.37, 0.37, 0.38, 0.43], "600 K": [0.37, 0.37, 0.38, 0.43], "900 K": [0.37, 0.37, 0.38, 0.43]}, "conductivity_mass_in_electron_masses": {"300 K": [0.49, 0.49, 0.5, 0.54], "600 K": [0.49, 0.49, 0.49, 0.55], "900 K": [0.5, 0.5, 0.51, 0.56]}, "seebeck_mass_in_electron_masses": {"300 K": [0.71, 0.72, 0.76, 1.0], "600 K": [0.79, 0.79, 0.8, 0.79], "900 K": [0.89, 0.89, 0.88, 0.81]}, "highest_power_factor_over_relaxation_time_1e10_W_per_m_K2_s": {"300 K": 1.1, "600 K": null, "900 K": 4.7}, "doping_at_that_power_factor_per_cm3": {"300 K": 9e+20, "600 K": null, "900 K": 1e+17}, "seebeck_coefficient_at_that_power_factor_microvolt_per_K": {"300 K": 6, "600 K": null, "900 K": 12}, "overlap_of_these_bands_eV": 1.58}, "ground_state": {"method": "r²SCAN", "program": "dft", "energy_above_hull_meV_per_atom": 0, "magnetic_order": "none"}, "notes_on_the_results": {"notes": ["The undoped crystal's own electrons and holes change the coefficient by 10 μV/K or more up to 10²¹ per cm³ at 300 K, up to 10²¹ at 600 K and up to 10²¹ at 900 K, and the second set's often at heavier doping and lower temperature too. Those values hang on the overlap, and on giving electrons and holes the same relaxation time. HSE06 gives these bands no gap.", "The bands have an overlap of 1.58 eV, against an overlap of 1.71 eV without spin–orbit coupling. A narrow gap or an overlap can change much with the method, and these results with it.", "The sums count the calculated bands' states within 1.2 eV of the band edges, with BoltzTraP2's limit on the Fermi function's argument (fd._FD_XMAX) set to 60. For the second set, our script finds the mean squared velocity at each energy in bins of 0.005 meV, on up to eight randomly shifted k-meshes.", "BoltzTraP2 interpolated the bands from 2,248 k-points that symmetry leaves distinct, and misses further points in and around the overlap by about 3 meV. The crystal's lattice planes lie up to 12.7 Å apart, so each k-point near a band edge was put on a line of 12 across the zone, at right angles to those planes. As a check, the sums were repeated with lines of half as many, and with a Fourier series that is smoother from one line to the next, and on a coarser mesh of the interpolated bands, each time with other random shifts. That changes the given tables of Seebeck coefficients and conductivities by 1% or less, with a coefficient's size taken as at least 86 μV/K and at most 500. Any that it changes by over 5%, or doesn't give, is null, as is an axis's coefficient wherever its conductivity is. So is any mass or power factor that rests on one, or itself changes by over 10%, or whose best doping isn't settled.", "If the real crystal has a gap, even HSE06 may leave it too narrow or closed, since the structure was relaxed without one, which can move the bonds that set it.", "The undoped values hang on the overlap, and the coefficient above all on the assumption that electrons and holes have the same relaxation time.", "The highest power factor is sought among the dopings of 10¹⁷ to 10²¹ per cm³ that give the coefficient the carriers' own sign, and leave the Fermi level within 0.5 eV of the overlap. At 900 K it is still rising at one of those limits. At 300 and 900 K its coefficient is under 100 μV/K in size, so the carriers' own conduction of heat would leave a poor thermoelectric."]}, "run_times": {"this_property": ["r²SCAN+SOC single point with band energies, 7 runs (12 atoms, 256 k-points): from 25 s (bands at 30 k-points) to 62 s (bands at 129 k-points) on 16 vCPUs (AMD EPYC), summing to 5.7 min.", "r²SCAN+SOC single point with band energies, 9 runs (12 atoms, 256 k-points): from 71 s to 3.7 min (both of those: bands at 173 k-points) on 16 vCPUs (Intel Xeon), summing to 21 min.", "BoltzTraP2, band interpolation and Boltzmann transport, 4 runs (12 atoms, 18 bands): from 79 s to 2.6 min (both of those: 2,248 irreducible k-points) on 4 vCPUs (Intel Xeon), summing to 7.7 min.", "Together these used 7.6 vCPU-hours."]}}